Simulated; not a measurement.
{"formula": "C7H9CuNO7P2", "space_group": "P-1", "property": "band gap", "method": {"name": "HSE06, without phonons or spin–orbit coupling", "program": "dft", "known_error": "In our tests on nine magnetic oxides of copper, HSE06's gap was always wider than the measured one, by 1.4 eV on average."}, "notes": ["Excitations within a partly filled d shell can absorb light far below this gap.", "Coordinates of k are in the reciprocal axes of the conventional cell.", "The remaining notes are on the crystal's structure and ground state.", "r²SCAN binds monovalent Cu in oxides too weakly against divalent Cu and the metal, by about 0.1 eV for each Cu atom in our test against measurement. So it makes Cu₂O unstable against CuO and Cu, though the real one is stable.", "r²SCAN+rVV10 can choose the wrong magnetic order, or give one to a crystal that really has none."], "caution": "The crystal's structure or ground state is in some doubt; see the notes after the results.", "structure": {"cell": {"a": 5.36, "b": 9.699, "c": 10.448, "alpha": 108.72, "beta": 100.15, "gamma": 101.27}, "sites": [["N", "2i", 0.0576, 0.1523, 0.2098], ["H", "2i", -0.0061, 0.9451, 0.7706], ["H", "2i", 0.0842, 0.5164, 0.7159], ["H", "2i", 0.0778, 0.602, 0.1394], ["H", "2i", 0.1332, 0.2406, 0.7713], ["H", "2i", 0.1991, 0.7641, 0.681], ["H", "2i", 0.2852, 0.5355, 0.0343], ["H", "2i", 0.3137, 0.0719, 0.0966], ["H", "2i", 0.2825, 0.4194, 0.4794], ["H", "2i", 0.4513, 0.3095, 0.0535], ["Cu", "2i", 0.2392, 0.9357, 0.4908], ["C", "2i", 0.0116, 0.3966, 0.2435], ["C", "2i", 0.0566, 0.7381, 0.7372], ["C", "2i", 0.1969, 0.4184, 0.1678], ["C", "2i", 0.2367, 0.1683, 0.1367], ["C", "2i", 0.2529, 0.5612, 0.1388], ["C", "2i", 0.3105, 0.3018, 0.1151], ["C", "2i", 0.4929, 0.6929, 0.2347], ["P", "2i", 0.4168, 0.8682, 0.2196], ["P", "2i", 0.4315, 0.2749, 0.5795], ["O", "2i", 0.1872, 0.1407, 0.5073], ["O", "2i", 0.1865, 0.8861, 0.291], ["O", "2i", 0.2823, 0.3322, 0.8143], ["O", "2i", 0.3321, 1.0038, 0.6919], ["O", "2i", 0.3316, 0.7436, 0.4783], ["O", "2i", 0.3451, 0.849, 0.0696], ["O", "2i", 0.3578, 0.4239, 0.5727]], "relaxed_in": "r²SCAN+rVV10", "starting_structure": "a measured one from the Crystallography Open Database"}, "values": {"band_gap_eV": 3.58, "gap_type": "direct", "valence_top_at": "zone-boundary point k = (0, 0, 0.5)", "conduction_bottom_at": "zone-boundary point k = (0, 0, 0.5)", "least_direct_gap_eV": 3.58, "sizes_of_the_largest_moments_within_atomic_spheres_μB": {"Cu": 0.76}}, "ground_state": {"method": "r²SCAN+rVV10", "program": "dft", "energy_above_hull_meV_per_atom": 208, "band_gap_eV": 1.76, "magnetic_order": "antiferromagnetic"}, "notes_on_the_results": {"notes": ["The conduction bands are as low at the zone-boundary point k = (0.5, 0, 0), to within 0.01 eV.", "The remaining notes are on the crystal's structure and ground state.", "The crystal's relaxation moved far from the starting structure.", "Its cell's c ends 6% longer than in the measured structure from which it began, which is beyond the usual error."]}, "run_times": {"this_property": ["HSE06 single point with band energies (54 atoms, 16 k-points, bands at 4 k-points, spin-polarised): 3.5 min on 16 vCPUs (AMD EPYC)."]}}